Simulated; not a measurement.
{"title": "Dissociative adsorption, on bare amorphous InGaZnO₄: AlCl₃ monomer dissociates at its bond to Cl", "sort": "dissociative adsorption", "process": "Steps of this sort occur in chemical vapour and atomic layer deposition. These molecules and this surface are one of many combinations that were calculated for comparison, and need not be a working process.", "equation": "AlCl₃ → AlCl₂* + Cl*", "notation": "A star marks what is bound to the surface. AlCl₃ arrives as a monomer. Such compounds can form dimers or chains, and the energies leave out what it takes to part those.", "surface": "bare amorphous InGaZnO₄", "molecules": ["AlCl₃, aluminium trichloride"], "series": [{"series": "on several surfaces: AlCl₃ monomer dissociates at its bond to Cl", "what_changes": "the surface", "here": "bare amorphous InGaZnO₄"}, {"series": "on bare amorphous InGaZnO₄: MCl₃ dissociates at its bond to Cl", "what_changes": "the central atom M", "here": "Al (monomer)"}, {"series": "on bare amorphous InGaZnO₄: AlL₃ dissociates at its bond to L", "what_changes": "the ligand L", "here": "Cl (monomer)"}], "method": {"slab": "The slab was cut from a glass that the learned potential PET-MAD-S 1.6 quenched from the melt, and that r²SCAN+rVV10 relaxed to zero stress. Its lower part is held, and carries three split water molecules. That potential placed the water, and annealed the slab, and r²SCAN+rVV10 then chose among several forms. This is one patch of 1.2 nm² of one glass, whose sites differ from each other and from other patches'. For this record DFT relaxed all but the 49 held atoms of the slab's 93 (Ga₁₂In₁₂Zn₁₂H₆O₅₁), in a periodic cell of 10.83 by 10.76 Å at 88° (1.16 nm²) that is 25 Å high. Any DFT that went into making the slab beforehand, as for its lattice constants, was done in our DFT code, another plane-wave PAW code.", "dft": "Plane-wave PAW DFT in VASP 6.6.1, with a cutoff of 500 eV, the Γ point alone, Gaussian smearing of 0.01 eV and a dipole correction. Each gas is one molecule in a box, at the same cutoff. The PAW datasets are VASP's Al, Cl_h, Ga_d, H_GW, In_d, O_GW_new and Zn_GW, whose projectors are applied in real space on slabs. Structures were converged on r²SCAN+rVV10's own forces, to 0.03 eV/Å unless a doubt says otherwise, by our optimiser, in which a learned potential only chooses the next point. Each energy is then a single point from a fresh start, with its total moment held at a whole number. Where a closed shell on a slab had orbitals that polarise easily, or a narrow gap, a start with opposed moments was tried too, and a triplet if that won, if the gap was narrow or, in r²SCAN+rVV10, if one atom had filled and empty levels close together. A molecule with a small gap was tried at other total moments. Other methods began from r²SCAN+rVV10's moments, and on a slab kept an open shell's total. The lowest state is given, and that search can miss a lower one. The values in HSE06-D3(BJ), rev-vdW-DF2 and RPBE are such single points on r²SCAN+rVV10's structures, and not those methods' own minima or saddles. RPBE has no dispersion term, so can put a state that dispersion binds, as it does a large adsorbed molecule, far too high. Short launches in RPBE start each run, seed its spins, and print the charges of r²SCAN+rVV10's orbitals, which they then hold still. Their energies and forces, of which VASP can warn, aren't used.", "search": "Paths were searched with the potential PET-MAD (PET-MAD-S 1.6, learned from r²SCAN without spin), with D3(BJ) added. From 16 choices of reacting atoms it relaxed 211 poses with the bonds half made, tried to climb from 32 of them to saddles, and drove the bonds from 20 other starts, and found 36 paths, repeats included. The choices were of these sorts: with the molecule's Al brought to an O atom bonded to two Ga, and its Cl to a Zn atom bonded to three O; with the molecule's Al brought to an O atom bonded to one Ga and one In, and its Cl to an In atom bonded to four O, across the bond between those; with the molecule's Al brought to an O atom bonded to one Ga and one In, and its Cl to a Ga atom bonded to four O; with the molecule's Al brought to an O atom bonded to two Ga, and its Cl to a Ga atom bonded to four O, across the bond between those; with the molecule's Al brought to an O atom bonded to two Ga and one Zn, and its Cl to a Zn atom bonded to three O, across the bond between those; with the molecule's Al brought to an O atom bonded to three Zn, and its Cl to a Zn atom bonded to three O, across the bond between those; with the molecule's Al brought to an O atom bonded to one Ga and one In, and its Cl to a Ga atom bonded to four O, across the bond between those; with the molecule's Al brought to an O atom bonded to one Ga, one In and one Zn, and its Cl to a Zn atom bonded to three O, across the bond between those. A second learned potential made 176 further searches for saddles and relaxed 200 poses of the adsorbed gas. 4 of the lowest paths were then tried in DFT. The record gives one that runs downhill from the gas if there is one, and otherwise the lowest, preferring those without side reactions. Each saddle has a negative curvature in DFT, and was followed down on both sides. A lower path, or another reaction altogether, may exist. Any barrier between the gas and the path's start wasn't searched for in DFT.", "zero_point_terms": "They are harmonic, from the vibrations of 10 atoms at and around the reacting bonds, with all the others held. Each is for r²SCAN+rVV10's own states, and needn't suit a method whose value is between others. DFT's are from central differences of 0.03 Å, which soften the turning of an X–H, so that a free H₂'s or HF's reads up to about 200i cm⁻¹. "}, "known_errors": ["This sort of step missed our check against measurements. Against 2 measured activation energies of water's and methanol's sticking on Si(001), with zero-point terms added, r²SCAN+rVV10 was off by 0.45 eV on average (123% of their mean size), and too low in each. On the same structures the error was 0.27 eV (74%) in HSE06-D3(BJ), 0.33 eV (92%) in rev-vdW-DF2, 0.15 eV (40%) in RPBE. An apparent activation energy of sticking is only a rough measure of the saddle's energy from the gas. No precursor was checked. These checks, and any counts of repeated searches, are from calculations in our DFT code, another code. On our DFT code's structures for 81 cases, VASP's barriers and energies differed from that code's by a mean 0.016 eV in r²SCAN+rVV10 (1.4% of their mean size), by 0.009 eV or less in HSE06-D3(BJ) and RPBE (under 1%), and by 0.031 eV in rev-vdW-DF2 (3%). In the 38 quickest of 64 cases that were repeated whole, r²SCAN+rVV10's values differed by a median 0.013 eV (1%). But three of those searches ended with another path or site, and had values up to fourfold, or 1.5 eV, apart.", "In 97 random steps of this kind, searched with one potential, a second search with twice the tries found a path more than 0.1 eV lower, or one with no barrier, in 16, where barriers averaged 0.9 eV. Three slower ones hadn't ended, and neither search can find a mechanism that wasn't among its routes.", "In our DFT code, a finer k-mesh moved barriers and reaction energies by under 0.01 eV on average (under 1%), and by 0.17 eV at most.", "Energies are electronic ones, extrapolated to no smearing, with no zero-point, thermal or entropy terms and no spin–orbit coupling. They hold for this slab and coverage, and the slab's size wasn't varied for this case."], "reacting_bonds": {"site_and_mechanism": "with the molecule's Al brought to an O atom bonded to one Ga, one In and one Zn, and its Cl to a Zn atom bonded to three O, across the bond between those", "bonds_to_form": ["Al94–O74", "Cl96–Zn62"], "bonds_to_break": ["Al94–Cl96"], "bonds_free_to_break_or_stay": ["O74–Zn62"]}, "outcome": "One saddle was found on the path.", "values": [{"quantity": "barrier", "definition": "The energy of the saddle less that of the path's start.", "eV": {"r²SCAN+rVV10": 0.03, "HSE06-D3(BJ)": 0.01, "rev-vdW-DF2": 0.02, "RPBE": -0.1}, "agreement": "The slab's 3 methods with dispersion span 0.02 eV.", "zero_point_term_to_add_eV": {"r²SCAN+rVV10": -0.01}}, {"quantity": "saddle's energy from the gas", "definition": "The energy of the saddle less that of the reactants apart. It's negative where the saddle lies below the gas's level.", "eV": {"r²SCAN+rVV10": -3.91, "HSE06-D3(BJ)": -3.95, "rev-vdW-DF2": -3.41, "RPBE": -2.12}, "agreement": "The slab's 3 methods with dispersion agree on the sign, and span 0.54 eV, or 14% of r²SCAN+rVV10's value. RPBE, without dispersion, has the same sign as r²SCAN+rVV10.", "zero_point_term_to_add_eV": {"r²SCAN+rVV10": 0.03}}, {"quantity": "reverse barrier", "definition": "The energy of the saddle less that of the path's end.", "eV": {"r²SCAN+rVV10": 0.26, "HSE06-D3(BJ)": 0.27, "rev-vdW-DF2": 0.24, "RPBE": 0.32}, "agreement": "The slab's 3 methods with dispersion span 0.03 eV, or 12% of r²SCAN+rVV10's value.", "zero_point_term_to_add_eV": {"r²SCAN+rVV10": -0.01}}, {"quantity": "largest rise", "definition": "Each method's own largest rise from one state to a later one, between the reactants and the products, among the states that it calculated. In r²SCAN+rVV10 it's from the path's start to the saddle.", "eV": {"r²SCAN+rVV10": 0.03, "HSE06-D3(BJ)": 0.01, "rev-vdW-DF2": 0.02, "RPBE": 0.0}, "agreement": "The slab's 3 methods with dispersion span 0.02 eV.", "zero_point_term_to_add_eV": {"r²SCAN+rVV10": -0.01}}, {"quantity": "adsorption energy", "definition": "The energy of the path's start less that of the reactants apart. It's negative where the gas binds, before it reacts. Only places near the reacting sites were searched.", "eV": {"r²SCAN+rVV10": -3.94, "HSE06-D3(BJ)": -3.96, "rev-vdW-DF2": -3.43, "RPBE": -2.02}, "agreement": "The slab's 3 methods with dispersion agree on the sign, and span 0.53 eV, or 13% of r²SCAN+rVV10's value. RPBE, without dispersion, has the same sign as r²SCAN+rVV10.", "zero_point_term_to_add_eV": {"r²SCAN+rVV10": 0.04}}, {"quantity": "reaction energy", "definition": "The energy of the path's end less that of the reactants apart. It's negative where the step releases energy. The product is the minimum in which this path ends, and may not be the lowest.", "eV": {"r²SCAN+rVV10": -4.17, "HSE06-D3(BJ)": -4.22, "rev-vdW-DF2": -3.65, "RPBE": -2.44}, "agreement": "The slab's 3 methods with dispersion agree on the sign, and span 0.57 eV, or 14% of r²SCAN+rVV10's value. RPBE, without dispersion, has the same sign as r²SCAN+rVV10.", "zero_point_term_to_add_eV": {"r²SCAN+rVV10": 0.05}}], "rate_constants": {"about": "log₁₀ of rates in s⁻¹ over one saddle at one site, by harmonic transition-state theory. Each takes its method's energies, and r²SCAN+rVV10's quantum vibrations of the atoms that the zero-point terms cover, with those under 50 cm⁻¹ raised to that. The spread is that of the methods with dispersion. It isn't the whole error, since tunnelling, other paths, anharmonic motion and the other atoms' entropy are left out. None is given where a barrier is too low for the theory, or from a molecule that the method binds by under 3kT. They haven't been checked against measurements, and aren't rates of growth or etching.", "tables": [{"of": "Backwards from the path's end over the saddle.", "rates": [{"celsius": 100, "log10_per_second": {"r²SCAN+rVV10": 9.1, "HSE06-D3(BJ)": 9.0, "rev-vdW-DF2": 9.4, "RPBE": 8.3}, "spread_in_decades": 0.4}, {"celsius": 200, "log10_per_second": {"r²SCAN+rVV10": 9.9, "HSE06-D3(BJ)": 9.8, "rev-vdW-DF2": 10.1, "RPBE": 9.2}, "spread_in_decades": 0.3}, {"celsius": 300, "log10_per_second": {"r²SCAN+rVV10": 10.3, "HSE06-D3(BJ)": 10.3, "rev-vdW-DF2": 10.5, "RPBE": 9.8}, "spread_in_decades": 0.2}, {"celsius": 400, "log10_per_second": {"r²SCAN+rVV10": 10.7, "HSE06-D3(BJ)": 10.6, "rev-vdW-DF2": 10.8, "RPBE": 10.2}, "spread_in_decades": 0.2}]}]}, "notes": ["A separate search over sites and conformers found no product of this equation alone that lies more than 0.05 eV below this path's.", "HSE06-D3(BJ)'s exact exchange is on VASP's coarser grid (PRECFOCK = Fast). "], "states": {"about": "All of these are r²SCAN+rVV10's, unless a key names another method. An atom's number is its place in the cell, and a bonded neighbour is any atom within about 1.3 times the sum of the covalent radii, which at a saddle can be a mere contact. Energies count from the surface before the step, with any arriving gas far away. An imaginary wavenumber is from DFT's curvature along a direction that the optimiser's model gave, so its size is roughly a lower limit. A slab's gap and edges are those of the whole thin slab at its k-points, surface states and underside included, so they aren't the material's own. Where a molecule has no bound empty level, its LUMO is a state of its box. The dipole is the whole cell's, and is positive where its positive end is on top. Bader's charges are from VASP's smooth valence density, in basins that critic2 found, and in tests lay up to 0.23 e from those of our DFT code (about 6% of Si's, and 10% of H's). ", "in_order": [{"state": "the surface before the step", "is": "a minimum", "lengths_Å": {"O74–Zn62": 1.87}, "bonded_neighbours_Å": {"Zn62": "O74 1.87, O71 1.90, O80 1.94", "O74": "Ga70 1.86, Zn62 1.87, In64 2.17"}, "bader_charges_e": {"Zn62": 1.25, "O74": -1.25}, "gap_eV": {"r²SCAN+rVV10": 1.92, "HSE06-D3(BJ)": 2.99}, "band_edges_from_the_vacuum_eV": {"r²SCAN+rVV10": {"highest_filled": -7.25, "lowest_empty": -5.33}, "HSE06-D3(BJ)": {"highest_filled": -8.03, "lowest_empty": -5.04}}, "dipole_e_Å": -1.21}, {"state": "the arriving gas", "is": "a molecule of AlCl₃", "lengths_Å": {"Al94–Cl96": 2.06}, "bonded_neighbours_Å": {"Al94": "Cl97 2.06, Cl96 2.06, Cl95 2.06", "Cl96": "Al94 2.06"}, "bader_charges_e": {"Al94": 2.36, "Cl96": -0.79}, "homo_lumo_gap_eV": {"r²SCAN+rVV10": 6.52, "HSE06-D3(BJ)": 7.16}}, {"state": "the path's start", "is": "a minimum", "energy_eV": -3.94, "lengths_Å": {"Al94–O74": 1.85, "Cl96–Zn62": 2.25, "Al94–Cl96": 2.42, "O74–Zn62": 2.05}, "bonded_neighbours_Å": {"Zn62": "O71 1.92, O80 1.98, O74 2.05, Cl96 2.25", "O74": "Al94 1.85, Ga70 1.92, Zn62 2.05, In64 2.36", "Al94": "O82 1.82, O74 1.85, Cl97 2.16, Cl95 2.34, Cl96 2.42", "Cl96": "Zn62 2.25, Al94 2.42"}, "bader_charges_e": {"Zn62": 1.24, "O74": -1.42, "Al94": 2.45, "Cl96": -0.69, "sum over the atoms from the gas": 0.24}, "gap_eV": {"r²SCAN+rVV10": 2.01, "HSE06-D3(BJ)": 3.14}, "dipole_e_Å": -1.42, "other_bonds_since_the_reactants": "In63–Cl95 and O82–Al94 formed"}, {"state": "the saddle", "is": "a saddle", "energy_eV": -3.91, "lengths_Å": {"Al94–O74": 1.85, "Cl96–Zn62": 2.21, "Al94–Cl96": 2.72, "O74–Zn62": 2.05}, "angles_deg": {"Cl96–Al94–O74": 86, "Zn62–O74–Al94": 102, "Al94–Cl96–Zn62": 75, "O74–Zn62–Cl96": 97}, "bonded_neighbours_Å": {"Zn62": "O71 1.91, O80 2.01, O74 2.05, Cl96 2.21", "O74": "Al94 1.85, Ga70 1.91, Zn62 2.05, In64 2.46", "Al94": "O82 1.81, O74 1.85, Cl97 2.11, Cl95 2.29, Cl96 2.72", "Cl96": "Zn62 2.21, Al94 2.72"}, "bader_charges_e": {"Zn62": 1.23, "O74": -1.43, "Al94": 2.44, "Cl96": -0.67, "sum over the atoms from the gas": 0.25}, "gap_eV": {"r²SCAN+rVV10": 1.93, "HSE06-D3(BJ)": 3.05}, "dipole_e_Å": -1.57, "other_bonds_since_the_reactants": "In63–Cl95 and O82–Al94 formed"}, {"state": "the path's end", "is": "a minimum", "energy_eV": -4.17, "lengths_Å": {"Al94–O74": 1.8, "Cl96–Zn62": 2.28, "Al94–Cl96": 3.56, "O74–Zn62": 2.03}, "bonded_neighbours_Å": {"Zn62": "O71 1.93, O80 2.01, O74 2.03, Cl96 2.28", "O74": "Al94 1.80, Ga70 1.91, Zn62 2.03", "Al94": "O82 1.76, O74 1.80, Cl97 2.09, Cl95 2.23", "Cl96": "Zn62 2.28, Zn73 2.41"}, "bader_charges_e": {"Zn62": 1.25, "O74": -1.44, "Al94": 2.43, "Cl96": -0.59, "sum over the atoms from the gas": 0.3}, "gap_eV": {"r²SCAN+rVV10": 1.73, "HSE06-D3(BJ)": 2.85}, "dipole_e_Å": -1.53, "other_bonds_since_the_reactants": "In63–Cl95, Zn73–Cl96 and O82–Al94 formed, and In64–O74 parted"}]}, "structures": {"about": "Positions in Å of the reacting groups and the atoms that hold them, with the vacuum along +z. The slab is periodic in its plane, so two bonded atoms may be printed a cell apart. The minima and saddles are r²SCAN+rVV10's.", "the path's start": "Zn62 9.02 0.01 15.72; In63 12.86 2.98 16.28; In64 10.65 2.02 13.59; Ga70 8.26 3.42 15.16; O71 7.19 -0.07 15.15; Zn73 11.39 -2.61 15.93; O74 9.48 2.01 15.64; O80 10.41 -1.13 14.88; O82 11.07 3.72 17.08; Al94 10.03 2.26 17.39; Cl95 12.05 1.30 18.08; Cl96 9.19 0.06 17.96; Cl97 8.30 3.26 18.20", "the saddle": "Zn62 8.97 0.00 15.74; In63 12.86 3.01 16.27; In64 10.65 2.01 13.60; Ga70 8.25 3.40 15.16; O71 7.14 -0.09 15.17; Zn73 11.27 -2.52 16.00; O74 9.43 2.00 15.73; O80 10.38 -1.11 14.83; O82 11.07 3.74 17.09; Al94 10.13 2.24 17.42; Cl95 12.11 1.32 18.11; Cl96 9.47 -0.36 17.85; Cl97 8.52 2.88 18.64", "the path's end": "Zn62 8.98 0.06 15.86; In63 12.81 3.03 16.22; In64 10.65 2.00 13.52; Ga70 8.23 3.41 15.19; O71 7.15 -0.07 15.24; Zn73 11.14 -2.25 16.29; O74 9.33 2.05 15.95; O80 10.34 -1.00 14.81; O82 11.11 3.90 17.13; Al94 10.13 2.49 17.51; Cl95 11.94 1.30 18.05; Cl96 9.66 -1.03 17.74; Cl97 8.67 2.67 19.00"}, "run_times": ["search for the step's paths with the learned potential PET-MAD and D3(BJ) (97 atoms): 3,051 s on 16 vCPUs (AMD EPYC).", "first guesses at the step's saddles with the learned potential PET-MAD and D3(BJ) (97 atoms): 376 s on 16 vCPUs (AMD EPYC).", "searches for saddles and their ends with a learned potential, and not DFT, 3 runs (97 atoms): 22 to 163 s each on one shared H100.", "turning groups about their bonds, with no energies: 3 s on 4 vCPUs (AMD EPYC).", "relaxations with a learned potential, and not DFT, 2 runs (97 atoms): 17 to 22 s each on one shared H100.", "checks of the proposed structures with the learned potential PET-MAD and D3(BJ), 2 runs (97 atoms): 26 to 262 s each on 8 vCPUs (AMD EPYC).", "r²SCAN+rVV10 relaxation in VASP, with the learned potential PET-MAD choosing the steps, 7 runs (93 to 97 atoms): 752 to 3,131 s each on 32 vCPUs (AMD EPYC, Intel Xeon).", "r²SCAN+rVV10 single point in VASP, after a rough start in RPBE, 10 runs (93 to 97 atoms): 616 to 1,118 s each on 32 vCPUs (AMD EPYC, Intel Xeon).", "r²SCAN+rVV10 relaxation of a molecule in VASP, with the learned potential PET-MAD choosing the steps (4 atoms): 78 s on 8 vCPUs (AMD EPYC).", "r²SCAN+rVV10 single point of a molecule in VASP, after a rough start in RPBE (4 atoms): 102 s on 8 vCPUs (AMD EPYC).", "r²SCAN+rVV10 search for saddles and their ends in VASP, with the learned potential PET-MAD choosing the steps (97 atoms): 8,484 s on 32 vCPUs (Intel Xeon).", "search for the lowest product with the learned potential PET-MAD and D3(BJ) (97 atoms): 507 s on 16 vCPUs (AMD EPYC).", "rev-vdW-DF2 single point of a molecule in VASP, after a rough start in RPBE (4 atoms): 28 s on 8 vCPUs (AMD EPYC).", "RPBE single point of a molecule in VASP, after a rough start in RPBE (4 atoms): 21 s on 8 vCPUs (AMD EPYC).", "HSE06-D3(BJ) single point of a molecule in VASP, after a rough start in RPBE (4 atoms): 35 s on 8 vCPUs (AMD EPYC).", "rev-vdW-DF2 single point in VASP, after a rough start in RPBE, 4 runs (93 to 97 atoms): 511 to 966 s each on 16 vCPUs (AMD EPYC).", "RPBE single point in VASP, after a rough start in RPBE, 4 runs (93 to 97 atoms): 337 to 1,018 s each on 16 vCPUs (AMD EPYC).", "HSE06-D3(BJ) single point in VASP, after a rough start in RPBE, 4 runs (93 to 97 atoms): 942 to 1,712 s each on 32 vCPUs (AMD EPYC, Intel Xeon).", "r²SCAN+rVV10 force constants by finite differences in VASP, 4 runs (93 to 97 atoms): 3,467 to 7,720 s each on 32 vCPUs (AMD EPYC, Intel Xeon).", "r²SCAN+rVV10 force constants by finite differences in VASP (4 atoms): 658 s on 8 vCPUs (AMD EPYC)."]}